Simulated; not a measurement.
{"formula": "RbVCl3", "space_group": "P6_3/mmc", "property": "Bader charges", "method": {"name": "r²SCAN+U+rVV10 (U = 1 eV on V), with Bader's analysis of the density", "program": "our DFT code", "known_error": "In our tests on over 100 crystals, our DFT code's and VASP's mean charges of an element differed by 0.01 e in the median, and by about 0.3 e at most, in perchlorates, where our DFT code's match a calculation with all the electrons."}, "notes": ["A Bader charge is not an oxidation state: in a salt it's usually smaller, and in an alloy it also counts how the atoms share the space.", "Our own script averages the atoms' charges, and gives any maximum of the density on a bond between two like atoms of a non-metal or metalloid to those atoms.", "The remaining notes are on the crystal's structure and ground state.", "In our tests on five chlorides and bromides, the gap in r²SCAN with a U was up to 1.5 eV too narrow.", "r²SCAN+U+rVV10 can choose the wrong magnetic order, or give one to a crystal that really has none."], "structure": {"cell": {"a": 6.988, "c": 5.953}, "sites": [["Rb", "2c", "1/3", "2/3", 0.25], ["V", "2a", 0, 0, 0], ["Cl", "6h", 0.8361, 0.6722, 0.25]], "relaxed_in": "r²SCAN+U+rVV10 (U = 1 eV on V)", "starting_structure": "a measured one from the Crystallography Open Database"}, "values": {"mean_charges_e": {"Rb": 0.89, "V": 1.41, "Cl": -0.77}, "mean_basin_volumes_Å3": {"Rb": 27.8, "V": 10.8, "Cl": 29.1}}, "ground_state": {"method": "r²SCAN+U+rVV10", "program": "our DFT code", "energy_above_hull_meV_per_atom": 0, "magnetic_order": "antiferromagnetic"}, "run_times": {"this_property": ["Our DFT code, r²SCAN+U+rVV10 single point with Bader charges (20 atoms, 80 k-points, spin-polarised): 26 s on 16 vCPUs (AMD EPYC)."]}}